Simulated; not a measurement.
{"what": "The passage of one Ta atom through monolayer 1H-MoS₂ with two S vacancies, one in each face and as close as they can be, at 6% biaxial tension.", "series": ["Metals through monolayer 1H-MoS₂ with two S vacancies, one in each face and as close as they can be, at 6% biaxial tension (the metal changes)", "Ta through monolayer 1H-MoS₂ with two S vacancies, one in each face and as close as they can be, under biaxial tension (the strain changes)"], "method": "Plane-wave PAW DFT in our DFT code, with a smooth cutoff about 450 eV, Gaussian smearing of 0.01 eV, a dipole correction and a search for lower electronic states at each minimum and top. Structures, and every value that names no other method, are from r²SCAN+rVV10 on Γ alone, at its own lattice constant. The values of HSE06+rVV10, rev-vdW-DF2, RPBE are single points at those structures, and not their own minima or saddles. HSE06's rVV10 has our DFT code's own fitted damping. RPBE has no dispersion. Each value under energies includes the change that r²SCAN+rVV10 gave on a Γ-centred 3×3 k-mesh. The periodic cell is neutral, with one guest, and the sheet free-standing, with no substrate, metal film or field. Energies are static, with no zero-point or thermal terms, and with collinear spin and no spin–orbit coupling.", "search": "The learned potential PET-MAD-S 1.6 proposed the structures: it dropped the atom on up to ten spots of each face (or of one, where they're alike) and put it at 16 random places in the sheet, all within 2.5 Å of the defect's middle, and relaxed 11 ways through, of which 3 had their minima relaxed in DFT. The minima and tops given here were then relaxed in r²SCAN+rVV10, with every atom free and the cell fixed, the tops by a climbing elastic band. The atom was also dropped into the widest channel in r²SCAN+rVV10 itself. The path is the lowest over all those hops, which may be joined through copies by symmetry. Hops that looked far lower than the highest weren't climbed. No path was tried on which the atom stays behind in place of one of the sheet's, so a lower route may exist.", "lab_check": "The barriers are unchecked, as we found no measured one for a metal's passage through a known opening. Against related measurements, mostly on supported sheets or bulk crystals, r²SCAN+rVV10 missed two of our marks. Taking a top under the free atom's energy plus 0.3 eV as passable, it gave 4 of 5 reported outcomes (3 of them inferred with DFT's help), but not the only one that was blocked, Au at bilayer silica. For K on graphene it gave a binding 46% (0.46 eV) stronger, and a height just over 7% lower, than those on graphite, against marks of 25% and 7%. It met our marks on 6 bond lengths in graphene's holes (1.2% off on average; 4 are EXAFS fits of N-doped carbon powders) and on adatoms' sites and magnetism (5 of 6 right, but not Co's site).", "known_errors": "The search can miss a lower path or minimum. A second one, with other random starts and twice the effort, moved 5 of 58 random cases' barriers by over 0.1 eV: one down by 0.4 eV (53%), and four up by 8 to 14%. Another learned potential led DFT to a barrier over 0.1 eV lower in 2 of 27 (by 4 to 5%), and to such a deeper minimum in 1 of 28 (by 7% of its binding). Cells about twice as large moved 10 barriers by 0.05 eV on average (1.5% of their mean, but 45% of the smallest), and their binding energies by up to 7%, though the cases that depend most on the k-mesh weren't among them. In 4 cases VASP, on the same structures, differed by up to 0.02 eV in the barrier (at most 8%) and up to 0.13 eV in the binding energy (29% of that one).", "definitions": "A minimum counts if the guest has pulled none of the sheet's atoms from its place and lies within 3.3 Å of the defect's axis, or else only where no other was found. A landing is the lowest such one that an atom dropped from that side relaxed into, which can lie within the sheet, or at which the proposed paths stopped at over 2.1 Å from the middle on that side, if the way from there has the same top. A barrier is the path's top over that landing, so it leaves out the energy to get away again afterwards. The binding energy is the free atom's and the empty sheet's, less that of the deepest minimum that counts, which needn't lie on the path. A height is over the sheet's middle plane, as that lies about the atom. The solid metal is bcc Ta.", "empty_sheet": {"cell": "Mo27S52", "unstrained_lattice_constant_A": 3.172, "faces_are_alike": true, "widest_straight_channel_radius_to_the_nuclei_A": 1.88, "cell_moment_muB": {"r²SCAN+rVV10": 0.0, "HSE06+rVV10": 0.0, "rev-vdW-DF2": 0.0, "RPBE": 0.0}, "highest_filled_and_lowest_empty_level_from_the_upper_vacuum_eV": {"r²SCAN+rVV10": [-5.77, -5.45], "HSE06+rVV10": [-6.1, -5.48]}, "about": "This is the lowest form that was found from starts near the plain cut. One whose atoms have hopped to other sites could be lower.", "largest_move_as_the_opening_relaxed_A": 0.12}, "free_atom_moment_muB": {"r²SCAN+rVV10": 3.0, "HSE06+rVV10": 3.0, "rev-vdW-DF2": 3.0, "RPBE": 3.0}, "energies": {"barrier_from_above_eV": {"r²SCAN+rVV10": 1.31, "HSE06+rVV10": 1.15, "rev-vdW-DF2": 1.24, "RPBE": 1.46}, "binding_energy_eV": {"r²SCAN+rVV10": 8.11, "HSE06+rVV10": 8.67, "rev-vdW-DF2": 7.83, "RPBE": 6.83}, "top_over_the_free_atom_eV": {"r²SCAN+rVV10": -6.8, "HSE06+rVV10": -7.52, "rev-vdW-DF2": -6.59, "RPBE": -5.37}, "deepest_minimum_over_the_solid_metal_eV": {"r²SCAN+rVV10": 0.19}, "top_over_the_solid_metal_eV": {"r²SCAN+rVV10": 1.5}}, "agreement": {"barrier_from_above": "The 4 functionals span 0.31 eV (24% of r²SCAN+rVV10's value), and agree on the sign.", "binding_energy": "The 4 functionals span 1.84 eV (23% of r²SCAN+rVV10's value), and agree on the sign.", "top_over_the_free_atom": "The 4 functionals span 2.15 eV (32% of r²SCAN+rVV10's value), and agree on the sign."}, "rates": {"about": "log₁₀ of the passages a second of an atom at the upper landing, by Arrhenius's law with an assumed, and not calculated, attempt frequency of 10¹³ per second. It leaves out getting away on the far side, and the atom's leaving by easier ways.", "at_100_C": {"r²SCAN+rVV10": -4.7, "HSE06+rVV10": -2.5, "rev-vdW-DF2": -3.7, "RPBE": -6.7, "spread_in_decades": 4.2}, "at_400_C": {"r²SCAN+rVV10": 3.2, "HSE06+rVV10": 4.4, "rev-vdW-DF2": 3.7, "RPBE": 2.1, "spread_in_decades": 2.3}}, "landing_from_above": {"height_A": 1.41, "nearest_neighbours_A": {"Mo": [2.56, 2.56, 2.58]}, "guest_hirshfeld_moment_muB": 0.09, "guest_bader_charge_e": 0.68, "largest_move_of_a_sheet_atom_A": 0.31, "cell_moment_muB": {"r²SCAN+rVV10": 1.0, "HSE06+rVV10": 1.0, "rev-vdW-DF2": 1.0, "RPBE": 1.0}, "highest_filled_and_lowest_empty_level_from_the_upper_vacuum_eV": {"r²SCAN+rVV10": [-5.59, -5.09], "HSE06+rVV10": [-5.92, -5.04]}}, "top_of_the_path": {"height_A": 0.0, "nearest_neighbours_A": {"Mo": [2.35, 2.35, 2.8, 3.13], "S": [2.79, 2.79, 2.79, 2.79]}, "guest_hirshfeld_moment_muB": 0.02, "guest_bader_charge_e": 0.76, "largest_move_of_a_sheet_atom_A": 0.74, "cell_moment_muB": {"r²SCAN+rVV10": 1.0, "HSE06+rVV10": 1.0, "rev-vdW-DF2": 1.0, "RPBE": 1.0}, "highest_filled_and_lowest_empty_level_from_the_upper_vacuum_eV": {"r²SCAN+rVV10": [-5.82, -5.62], "HSE06+rVV10": [-6.14, -5.51]}, "energy_of_bending_the_sheet_alone_eV": 1.42}, "path": {"about": "From above to below, in r²SCAN+rVV10, without the finer mesh. Energies count from the landing from above, and the images' include the smearing's entropy.", "steps": [{"minimum_eV": 0.0, "height_A": 1.41, "nearest_neighbours_A": {"Mo": [2.56, 2.56, 2.58]}}, {"hop": "climbed", "top_eV": 1.3, "images_height_A": [1.41, 1.38, 0.77, 0.0, -0.54, -1.02, -1.39, -1.42], "images_eV": [0.0, 0.05, 1.05, 1.3, 1.27, 0.71, 0.13, 0.0], "images_cell_moment_muB": [1.0, 1.0, 1.0, 1.0, 1.0, 1.0, 1.0, 1.0]}, {"minimum_eV": 0.0, "height_A": -1.41, "nearest_neighbours_A": {"Mo": [2.56, 2.56, 2.58]}}], "crosses_this_far_from_the_axis_A": 1.2, "higher_paths_tops_eV": [1.39, 1.72]}, "structures": {"about": "Cartesian positions in Å, from r²SCAN+rVV10, of the guest and of 24 of the sheet's atoms about its way.", "cell": [[15.132, 8.737, 0.0], [-15.132, 8.737, 0.0], [0.0, 0.0, 17.0]], "empty": ["Mo 3.30 -1.90 0.00", "Mo 1.60 0.91 0.00", "S 3.27 0.02 1.50", "S 3.27 0.02 -1.50", "Mo 5.02 0.98 0.00", "Mo -1.61 0.93 0.00", "Mo -3.36 3.86 0.00", "S -1.65 2.82 1.50", "S -1.65 2.82 -1.50", "Mo 0.00 3.81 0.00", "S 1.65 2.81 1.50", "S 1.65 2.81 -1.50", "S 0.00 5.78 1.49", "S 0.00 5.78 -1.49", "Mo 3.35 3.85 0.00", "Mo -3.30 -1.90 0.00", "S -1.61 -2.84 1.50", "S -1.61 -2.84 -1.50", "Mo 0.01 -1.84 0.00", "S 1.62 -2.84 1.50", "S 1.62 -2.84 -1.50", "Mo -5.02 0.98 0.00", "S -3.27 0.02 1.50", "S -3.27 0.02 -1.50"], "landing_from_above": ["Ta 0.00 0.08 1.38", "Mo 3.39 -1.95 -0.01", "Mo 1.87 1.04 -0.08", "S 3.39 -0.01 1.49", "S 3.46 -0.07 -1.56", "Mo 5.09 0.95 -0.02", "Mo -1.87 1.04 -0.08", "Mo -3.37 3.91 -0.01", "S -1.67 2.91 1.49", "S -1.68 2.99 -1.54", "Mo 0.00 3.91 -0.02", "S 1.67 2.91 1.49", "S 1.68 2.99 -1.54", "S 0.00 5.83 1.50", "S 0.00 5.87 -1.49", "Mo 3.37 3.91 -0.01", "Mo -3.39 -1.95 -0.01", "S -1.69 -2.90 1.51", "S -1.74 -2.92 -1.53", "Mo 0.00 -2.07 -0.03", "S 1.69 -2.90 1.51", "S 1.74 -2.92 -1.53", "Mo -5.09 0.95 -0.02", "S -3.39 -0.01 1.49", "S -3.46 -0.07 -1.56"], "top_of_the_path": ["Ta 0.00 1.24 0.00", "Mo 3.48 -1.96 0.00", "Mo 2.34 0.98 0.00", "S 3.69 -0.11 1.58", "S 3.69 -0.11 -1.58", "Mo 5.27 0.90 0.00", "Mo -2.34 0.98 0.00", "Mo -3.37 3.91 0.00", "S -1.69 2.89 1.49", "S -1.69 2.89 -1.49", "Mo 0.00 4.05 0.00", "S 1.69 2.89 1.49", "S 1.69 2.89 -1.49", "S 0.00 5.91 1.54", "S 0.00 5.91 -1.54", "Mo 3.37 3.91 0.00", "Mo -3.48 -1.96 0.00", "S -1.68 -2.82 1.49", "S -1.68 -2.82 -1.49", "Mo 0.00 -1.88 0.00", "S 1.68 -2.82 1.49", "S 1.69 -2.82 -1.49", "Mo -5.27 0.90 0.00", "S -3.69 -0.11 1.58", "S -3.69 -0.11 -1.58"]}, "run_times": ["relaxation with r²SCAN+rVV10 in our DFT code (3 atoms): 6 s on 8 vCPUs (AMD EPYC).", "starting structures, relaxed by the learned potential PET-MAD-S 1.6 (79 atoms): 60 s on 4 vCPUs (AMD EPYC).", "r²SCAN+rVV10 relaxations in our DFT code, with searches for lower electronic states, 19 runs (79 to 80 atoms): 290 to 1,759 s each on 16 vCPUs (AMD EPYC, Intel Xeon).", "a search for resting places and paths, by the learned potential PET-MAD-S 1.6 (80 atoms): 1,321 s on 8 vCPUs (AMD EPYC).", "r²SCAN+rVV10 climbing elastic band in our DFT code, with a search for lower electronic states at its top, 3 runs (80 atoms): 2,856 to 7,857 s each on 16 vCPUs (Intel Xeon).", "single points in our DFT code, with searches for lower electronic states, by r²SCAN+rVV10, rev-vdW-DF2, RPBE, 4 runs (1 to 80 atoms): 84 to 2,613 s each on 16 vCPUs (AMD EPYC, AMD EPYC 9755).", "HSE06+rVV10 single point in our DFT code, started from r²SCAN+rVV10's, with searches for lower electronic states, 2 runs (80 atoms): 43 to 70 s each on one H100.", "single points in our DFT code, with searches for lower electronic states, by r²SCAN+rVV10 (79 atoms): 190 s on 16 vCPUs (AMD EPYC).", "HSE06+rVV10 single point in our DFT code, started from r²SCAN+rVV10's, with searches for lower electronic states, 2 runs (1 to 79 atoms): 16 to 69 s each on one H200.", "r²SCAN+rVV10 relaxation of the solid metal in our DFT code (1 atoms): 20 s on 8 vCPUs (AMD EPYC)."]}